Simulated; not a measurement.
{"conductor": "Ti (hcp)", "space_group": "P6_3/mmc (194)", "shape": "a free-standing (0001) film", "atoms_in_the_bare_cut's_repeat": "Ti13", "nominal_thickness_nm_at_r²SCAN's_lattice": 3.01, "series": ["The (0001) films of Ti (hcp)", "Conductors' bare films of about 3 nm in thickness"], "about": "The ballistic conductance counts the channels that are open along the current, with the atoms at rest. It's the most that this perfect periodic structure could pass, with ideal contacts, and isn't a resistivity: a real line conducts far less once it's longer than a mean free path, and roughness can scatter its surface's states most.", "method": "Plane-wave PAW DFT in VASP, in r²SCAN, PBEsol and RPBE, at 450 eV, with the datasets Ti_pv, about 15 Å of vacuum and no dipole correction. The structure is r²SCAN's, and in PBEsol and RPBE it's scaled evenly to that method's own bulk volume, without being relaxed again. The self-consistent run, which gives the work function, has a Gaussian smearing of 0.06 eV, and k-points that span 60 Å or more. In its fixed potential we took the bands and their slopes at 966 k-points in r²SCAN, on a mesh that is 3 times as fine near the Fermi level. Our own script then continued each level linearly across its cell of that mesh, found the chemical potential at 300 K, and averaged the number of open channels over the electrons' energies. The bulk's values are calculated likewise, along the same direction. The nominal thickness is that of a layer that holds the conductor's atoms at the bulk's mean volume for an atom. The excess energy is at 0 K, over as much of the bulk crystal as its atoms make. 1 fΩ m² is 10⁻¹⁵ Ω m², and one quantum is 77.5 µS.", "structure_found_by": "It's a flat cut through the crystal. It keeps r²SCAN's bulk lattice along its plane, in the shortest repeat. PBEsol relaxed all its atoms, both as cut and from a shaken start with no symmetry. The shaken one ended no lower, to within 6 meV, so r²SCAN then relaxed the other. Longer repeats and other packings weren't searched, so it needn't be the lowest form, and a real film might reconstruct or break up. r²SCAN's relaxation has 0.1 eV of smearing, and k-points that span 40 Å or more. With those it also tried a start with parallel moments and one with mixed signs. The cell is 0.201 eV lower with moments, so it was relaxed again with them, and the other methods start from those. Each method's final run also started from larger moments, whose state is taken, with no further relaxation, if it's over 3 meV lower. Another magnetic order may be lower still.", "tests": "Our sums gave free electrons' exact conductance within 1% in one, two and three dimensions, but they can miscount at a node or a small gap, usually upwards, unless the mesh there is very fine. Several metals' bulk conductances are within about 1% of those that a second code, our DFT code, gave by another method, and CoSi's and CuAl2's within 3%. A finer mesh moved most tested bulks' by at most about 1%. In seven films, of Cu, Ru, Mo, NiAl, MoP, CoSi and NbAs, a cutoff of 600 eV, 5 Å more vacuum, denser k-points or a finer mesh for the bands moved r²SCAN's conductance by at most 1.1%, its excess energy by 0.4% and its work function by 0.03 eV (0.7%). ", "lab_check": "The conductance hasn't been checked against measurements. The work functions missed our check, on 24 clean faces of ten elements, in films of 1.5 nm or more, against Derry, Kern and Worth's recommended values (as arXiv:1902.07811 quotes them). On average r²SCAN's were 0.28 eV (5.9%) off, PBEsol's 0.20 eV (4.2%) and RPBE's 0.41 eV (8.7%), mostly too low, where our mark was 5%. Their changes between faces were 38 to 43% off, against a mark of 35%, though about 89% had the right sign.", "doubts": ["Some of these results are doubtful; see the notes after them."], "results": {"r²SCAN": {"ballistic_conductance_along": {"[11-20]": {"in_quanta_of_2e2_over_h_per_nm_of_width": 22.5, "per_area_of_the_cross_section_per_fOhm_m2": 0.578, "the_bulk's_per_fOhm_m2": 0.612, "over_the_bulk's": 0.944, "quanta_with_the_chemical_potential_shifted_by_eV": {"-0.2": 19.9, "-0.1": 20.6, "+0.1": 26.4, "+0.2": 34.1}, "percent_in_the_up_spin": 54, "conductivity_over_the_bulk's_if_all_states_had_one_lifetime": 0.874}, "[1-100]": {"in_quanta_of_2e2_over_h_per_nm_of_width": 22.0, "per_area_of_the_cross_section_per_fOhm_m2": 0.566, "the_bulk's_per_fOhm_m2": 0.595, "over_the_bulk's": 0.952, "quanta_with_the_chemical_potential_shifted_by_eV": {"-0.2": 19.6, "-0.1": 20.3, "+0.1": 25.6, "+0.2": 33.0}, "percent_in_the_up_spin": 54, "conductivity_over_the_bulk's_if_all_states_had_one_lifetime": 0.874}}, "density_of_states_at_the_chemical_potential_per_eV_and_atom_of_the_conductor": 0.798, "the_bulk's_density_of_states": 0.801, "work_function_eV": 4.0, "excess_energy_eV_per_atom": 0.142, "excess_energy_per_nominal_surface_J_m2": 1.98, "moments_in_the_atoms'_spheres_muB": {"least": -0.27, "most": 0.91, "sum": 1.38}}, "PBEsol": {"lengths_scaled_by": 0.9885, "ballistic_conductance_along": {"[11-20]": {"in_quanta_of_2e2_over_h_per_nm_of_width": 28.7, "per_area_of_the_cross_section_per_fOhm_m2": 0.746, "the_bulk's_per_fOhm_m2": 0.653, "over_the_bulk's": 1.14, "quanta_with_the_chemical_potential_shifted_by_eV": {"-0.2": 25.9, "-0.1": 27.6, "+0.1": 32.9, "+0.2": 40.7}, "percent_in_the_up_spin": 50, "conductivity_over_the_bulk's_if_all_states_had_one_lifetime": 0.975}, "[1-100]": {"in_quanta_of_2e2_over_h_per_nm_of_width": 27.9, "per_area_of_the_cross_section_per_fOhm_m2": 0.727, "the_bulk's_per_fOhm_m2": 0.63, "over_the_bulk's": 1.15, "quanta_with_the_chemical_potential_shifted_by_eV": {"-0.2": 25.4, "-0.1": 26.9, "+0.1": 32.1, "+0.2": 39.6}, "percent_in_the_up_spin": 50, "conductivity_over_the_bulk's_if_all_states_had_one_lifetime": 0.975}}, "density_of_states_at_the_chemical_potential_per_eV_and_atom_of_the_conductor": 1.13, "the_bulk's_density_of_states": 0.924, "work_function_eV": 4.52, "excess_energy_eV_per_atom": 0.152, "excess_energy_per_nominal_surface_J_m2": 2.17, "moments_in_the_atoms'_spheres_muB": {"least": -0.02, "most": 0.1, "sum": 0.16}}, "RPBE": {"lengths_scaled_by": 1.0106, "ballistic_conductance_along": {"[11-20]": {"in_quanta_of_2e2_over_h_per_nm_of_width": 23.8, "per_area_of_the_cross_section_per_fOhm_m2": 0.604, "the_bulk's_per_fOhm_m2": 0.62, "over_the_bulk's": 0.974, "quanta_with_the_chemical_potential_shifted_by_eV": {"-0.2": 22.5, "-0.1": 21.8, "+0.1": 29.8, "+0.2": 39.8}, "percent_in_the_up_spin": 51, "conductivity_over_the_bulk's_if_all_states_had_one_lifetime": 0.871}, "[1-100]": {"in_quanta_of_2e2_over_h_per_nm_of_width": 23.3, "per_area_of_the_cross_section_per_fOhm_m2": 0.593, "the_bulk's_per_fOhm_m2": 0.601, "over_the_bulk's": 0.987, "quanta_with_the_chemical_potential_shifted_by_eV": {"-0.2": 22.1, "-0.1": 21.5, "+0.1": 29.0, "+0.2": 38.3}, "percent_in_the_up_spin": 51, "conductivity_over_the_bulk's_if_all_states_had_one_lifetime": 0.871}}, "density_of_states_at_the_chemical_potential_per_eV_and_atom_of_the_conductor": 1.03, "the_bulk's_density_of_states": 0.956, "work_function_eV": 3.98, "excess_energy_eV_per_atom": 0.131, "excess_energy_per_nominal_surface_J_m2": 1.79, "moments_in_the_atoms'_spheres_muB": {"least": -0.14, "most": 0.71, "sum": 1.18}}}, "agreement_on_the_conductance_per_area": {"[11-20]": {"range_across_methods_as_percent_of_their_mean": 26, "it_is": "above the bulk's in some methods, and below it in others"}, "[1-100]": {"range_across_methods_as_percent_of_their_mean": 26, "it_is": "above the bulk's in some methods, and below it in others"}}, "inside_the_film": {"about": "In r²SCAN. The shares of the conductance along [11-20] weigh each state by its projections on the atoms' spheres, which favour d orbitals.", "layers": 13, "spacings_of_the_top_layers_in_the_bulk_and_here_A": [[2.319, 2.198], [2.319, 2.405], [2.319, 2.285]], "percent_of_the_conductance_by_layer_from_the_top": [["Ti", 7.3], ["Ti", 7.1], ["Ti", 7.8], ["Ti", 7.4], ["Ti", 8.2], ["Ti", 8.0], ["Ti", 8.0], ["Ti", 8.1], ["Ti", 8.2], ["Ti", 7.4], ["Ti", 7.9], ["Ti", 7.2], ["Ti", 7.4]]}, "structure_in_r²SCAN": {"repeat_A": [[2.9357, 0.0, 0.0], [1.4679, 2.5424, 0.0]], "currents'_directions": {"[11-20]": [1.0, 0.0, 0.0], "[1-100]": [0.0, -1.0, 0.0]}, "atoms_A": [["Ti", 1.468, 0.847, 7.565], ["Ti", 2.936, 1.695, 9.763], ["Ti", 1.468, 0.847, 12.168], ["Ti", 2.936, 1.695, 14.453], ["Ti", 1.468, 0.847, 16.773], ["Ti", 2.936, 1.695, 19.085], ["Ti", 1.468, 0.847, 21.4], ["Ti", 2.936, 1.695, 23.715], ["Ti", 1.468, 0.847, 26.027], ["Ti", 2.936, 1.695, 28.347], ["Ti", 1.468, 0.847, 30.632], ["Ti", 2.936, 1.695, 33.037], ["Ti", 1.468, 0.847, 35.235]], "their_moments_muB": [0.9, -0.27, 0.08, -0.03, 0.01, 0.0, 0.0, 0.0, 0.01, -0.03, 0.08, -0.27, 0.9]}, "notes_on_the_results": {"doubts": ["It has moments in r²SCAN, unlike the bulk in these runs. r²SCAN tends to overestimate a metal's moments, so they may be too large or spurious.", "The methods differ by over half on the largest moment, which is part of their spread."]}, "run_times": ["r²SCAN relaxation of a bulk crystal, in VASP, 2 runs (2 atoms): 20 to 37 s each on 16 vCPUs (Intel Xeon).", "r²SCAN bands of a bulk crystal, in VASP (2 atoms): 178 s on 16 vCPUs (AMD EPYC).", "PBEsol relaxation of a bulk crystal, in VASP, 2 runs (2 atoms): 11 to 24 s each on 16 vCPUs (AMD EPYC, Intel Xeon).", "PBEsol bands of a bulk crystal, in VASP (2 atoms): 70 s on 16 vCPUs (AMD EPYC).", "RPBE relaxation of a bulk crystal, in VASP, 2 runs (2 atoms): 8 to 22 s each on 16 vCPUs (AMD EPYC, Intel Xeon).", "RPBE bands of a bulk crystal, in VASP (2 atoms): 111 s on 16 vCPUs (Intel Xeon).", "PBEsol relaxation of a film, in VASP, 2 runs (13 atoms): 1,085 to 1,620 s each on 16 vCPUs (Intel Xeon).", "r²SCAN relaxation of a film, in VASP, 2 runs (13 atoms): 1,647 to 1,671 s each on 16 vCPUs (AMD EPYC).", "r²SCAN single point of a film, in VASP, 3 runs (13 atoms): 1,050 to 2,044 s each on 16 vCPUs (AMD EPYC, Intel Xeon).", "r²SCAN bands of a film, in VASP (13 atoms): 17,374 s on 16 vCPUs (AMD EPYC).", "r²SCAN single point of a bulk crystal, in VASP (2 atoms): 41 s on 16 vCPUs (AMD EPYC).", "PBEsol bands of a film, in VASP (13 atoms): 7,714 s on 16 vCPUs (AMD EPYC).", "PBEsol single point of a film, in VASP (13 atoms): 1,968 s on 16 vCPUs (AMD EPYC).", "PBEsol single point of a bulk crystal, in VASP (2 atoms): 23 s on 16 vCPUs (AMD EPYC).", "RPBE bands of a film, in VASP (13 atoms): 7,180 s on 16 vCPUs (AMD EPYC).", "RPBE single point of a film, in VASP (13 atoms): 786 s on 16 vCPUs (Intel Xeon).", "RPBE single point of a bulk crystal, in VASP (2 atoms): 43 s on 16 vCPUs (Intel Xeon)."]}